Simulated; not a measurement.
{"material": "amorphous SiO₂/largely crystalline HfO₂ with an oxide layer of 50% Ce and 50% Gd, at 10.9×10¹⁴ cations/cm²", "family": "thinner and thicker dipole layers between amorphous silica and largely crystalline hafnia", "design": {"dopant": "Ce", "codopant": "Gd", "share": 50, "cations": 12}, "added_cations_1e14_per_cm2": {"Ce": 5.44, "Gd": 5.44}, "method": "Learned potentials made this structure. NEP89 quenched the two films, and PET-MAD relaxed them, and then, with every mass set to 25 u, melted the middle of the stack at 5000 K, held it at 3200 K for 4.5 ps, cooled it to 1400 K in 9 ps and then to 100 K, and relaxed it. r²SCAN in VASP at 420 eV (PAW, Γ point, dipole correction) then relaxed it for up to 12 steps, towards 0.12 eV/Å. Atoms tagged 0 stayed where the potentials put them, and those tagged 2 moved as one body. A threshold shift is the vacuum step of a blank, which is the same stack with a layer of HfO₂, less this stack's. The learned potential is poor for open 4f shells, so it melted Y in place of Gd, and only the DFT relaxation tells the two apart. There Gd is trivalent, with its 4f electrons held in the core, so their levels are left out of the gap. Our DFT code has no PAW file of Eu, Gd or Yb with 4f in the core, so VASP calculated these cells. The undoped ones are our DFT code's. The blank's layer has as many cations as this one. What HSE06 adds to the blank is taken from a blank with eight. No cell was tested for whether bonds still join the silica to the hafnia.", "check_against_measurements": "At this dose the method failed its check. With La, Al and Y, mean shifts from the blank were 0.37 V off, where predicting no shift gives 0.29, though the three came out in the measured order. From the stack with no layer, which wasn't the check's zero, they were 0.20 V off. The measured values were interpolated or scaled from other doses, and the other elements and quantities are unchecked at this one. No measured shift was compared for Ce. Measured with Gd alone, in other stacks: about −0.35 V from a cap of unknown dose, though +0.11 V without the gate's silicon overlayer (Caraveo-Frescas et al., Applied Physics Letters, 2012).", "limits": "There is no silicon channel, gate metal or fixed charge, and the layer was put at the interface by hand. The potentials have no explicit long-range electrostatics. PET-MAD's energies favour large dipoles more than r²SCAN's do, so it probably exaggerates differences between layers. The slab's free faces can set its gap. The melt's height is fixed by an assumed volume for each oxide, which the added thickness mostly repeats.", "note": "This is one small glass. Its step scatters from glass to glass by 0.6 to 1.2 V, depending on the layer, so only the mean of many is a prediction. A state's shares are of its weight inside VASP's PAW spheres, and another division would give other shares.", "zero_of_the_shifts": "The blank only adds HfO₂ to HfO₂, which should shift nothing, yet its vacuum step lies 0.41 ± 0.05 V from that of the stack with no layer, for an unknown cause. So the zero of these shifts is unsure by about that much, and those from the blank were mostly more negative than the measured ones.", "threshold_shift_of_all_cells_V": {"mean": -0.702, "standard_error": 0.07, "cells": 125, "mean_from_the_stack_with_no_layer": -0.285}, "r2SCAN": {"vacuum_step_hafnia_less_silica_eV": -0.539, "slab_gap_eV": 1.319, "highest_filled_state_shares": {"Si": 0.0, "O": 0.95, "Hf": 0.05, "Ce": 0.0, "Gd": 0.0}, "lowest_empty_state_shares": {"Si": 0.0, "O": 0.01, "Hf": 0.0, "Ce": 0.99, "Gd": 0.0}, "threshold_shift_V": -0.915, "largest_force_left_eV_per_angstrom": 0.14, "dopants": {"Ce": {"effective_coordination_number": 4.09, "oxygen_bond_angstrom": 2.146, "share_of_its_oxygens_on_Si": 0.35, "share_of_its_oxygens_on_Hf": 0.3}, "Gd": {"effective_coordination_number": 5.63, "oxygen_bond_angstrom": 2.292, "share_of_its_oxygens_on_Si": 0.34, "share_of_its_oxygens_on_Hf": 0.45}}, "Si_O_Si_bridges": 42, "oxygens_on_one_Si": 12, "O_O_bonds": 0}, "structure_from_the_learned_potentials": {"cell_angstrom": [10.5, 10.5, 31.0], "elements": "Si O Si O O O O O O Si O O Si O O O Si O O O Si O O O Si O O O O O Si O Si Si Si Si Si Si O O O O O Si Si O O O Si O O Si O Si Si O O Si O Si O O O O Si O O O O O Si O O O O Hf O O O O Hf O O Hf O Hf Hf O O O O O Hf O Hf O Hf O Hf Hf Hf O Hf O Hf O Hf O Hf O O Hf O O Hf O Hf O O O O O O Hf Hf Hf Hf O O O O Hf O O O O O O O O O Hf O O Ce O O O O Ce O O Gd O O O O O Gd Ce Ce Ce O Gd O O O Gd O O O O Ce Gd Gd O O", "tags": "110101100111101110000000111110101111000111001001001010011001101110010001122221121222121211112112111212122211222112112211121112211222222211112212111111111111111111111111111111111", "positions_angstrom": [[0.203, 5.523, 12.162], [1.496, 5.312, 13.109], [9.562, 9.841, 6.578], [3.568, 10.162, 10.431], [8.583, 8.67, 5.97], [0.425, 3.641, 14.719], [1.919, 8.487, 14.933], [3.155, 3.699, 8.133], [9.185, 4.072, 5.873], [5.995, 2.59, 12.06], [5.53, 3.707, 9.401], [0.642, 1.776, 12.159], [6.412, 7.699, 9.533], [2.905, 9.26, 7.866], [4.942, 8.277, 9.204], [6.973, 2.268, 10.76], [3.47, 8.933, 9.335], [1.441, 1.63, 7.569], [7.373, 2.01, 6.053], [2.531, 6.176, 7.583], [7.741, 3.559, 6.504], [5.068, 5.57, 7.863], [2.299, 7.861, 5.642], [6.284, 1.317, 8.324], [0.134, 2.742, 10.921], [1.352, 3.086, 9.899], [0.1, 8.945, 10.494], [5.38, 4.158, 11.872], [9.553, 1.815, 10.22], [8.574, 0.166, 7.595], [6.804, 9.034, 12.152], [7.752, 3.458, 8.16], [5.274, 4.935, 10.432], [6.722, 2.654, 9.176], [8.285, 6.81, 13.895], [1.753, 9.092, 13.46], [7.122, 0.737, 7.068], [2.515, 6.272, 5.965], [0.587, 4.054, 7.588], [4.771, 1.474, 12.041], [10.05, 4.079, 11.723], [3.776, 5.441, 10.025], [2.121, 0.061, 5.665], [1.067, 1.28, 6.0], [1.168, 7.818, 10.814], [4.037, 5.784, 5.488], [10.129, 0.573, 5.665], [2.45, 7.822, 9.856], [3.575, 5.255, 8.417], [0.416, 9.106, 7.09], [9.557, 6.343, 12.973], [7.108, 8.424, 6.669], [0.56, 6.31, 10.809], [5.492, 5.781, 6.302], [1.964, 9.177, 6.54], [7.154, 8.612, 10.646], [7.763, 10.289, 12.516], [1.657, 3.068, 8.305], [7.347, 8.009, 8.228], [1.846, 4.453, 14.465], [6.302, 6.204, 10.221], [6.373, 9.893, 6.509], [1.171, 0.525, 16.124], [2.517, 5.265, 15.673], [4.11, 10.49, 11.946], [0.985, 2.749, 5.291], [1.237, 5.369, 5.417], [8.867, 7.688, 15.142], [6.233, 7.219, 6.036], [6.572, 4.59, 5.976], [0.334, 4.105, 5.988], [7.262, 7.894, 13.206], [9.469, 6.704, 19.995], [2.34, 8.135, 23.889], [0.577, 3.201, 25.704], [4.089, 7.021, 24.176], [5.834, 5.614, 23.69], [7.512, 9.478, 21.766], [3.919, 6.795, 22.01], [7.593, 0.394, 25.641], [7.636, 2.706, 20.255], [4.085, 3.205, 25.702], [0.583, 0.392, 25.647], [4.082, 1.77, 24.177], [0.599, 1.517, 22.029], [0.589, 7.018, 24.182], [9.376, 5.375, 21.56], [7.58, 3.204, 25.7], [7.53, 1.885, 18.215], [6.228, 4.242, 19.669], [2.518, 9.41, 19.934], [9.222, 1.484, 14.864], [9.331, 4.354, 25.277], [0.625, 9.522, 21.689], [5.875, 5.26, 21.612], [2.327, 0.358, 23.692], [9.309, 0.097, 21.575], [6.323, 10.416, 15.895], [5.584, 5.763, 18.293], [2.331, 4.353, 25.277], [2.455, 0.196, 21.625], [5.832, 2.886, 23.882], [0.565, 8.178, 20.214], [4.081, 5.645, 25.643], [0.579, 1.768, 24.175], [4.095, 8.453, 25.704], [7.619, 7.972, 20.282], [2.316, 1.55, 20.127], [5.834, 4.355, 25.271], [7.588, 8.454, 25.702], [5.839, 8.138, 23.88], [4.024, 7.985, 20.292], [2.018, 4.225, 19.751], [9.332, 5.614, 23.696], [2.271, 5.4, 21.524], [0.715, 2.18, 18.284], [9.342, 9.606, 25.273], [9.342, 8.136, 23.889], [7.598, 1.513, 22.013], [0.57, 6.787, 22.01], [7.673, 6.756, 21.971], [0.593, 8.451, 25.709], [0.315, 9.913, 13.469], [5.807, 0.143, 21.608], [0.58, 2.754, 20.276], [7.584, 1.77, 24.171], [5.842, 9.603, 25.272], [0.538, 4.223, 21.792], [0.24, 6.386, 17.309], [5.836, 0.361, 23.69], [7.58, 5.646, 25.649], [7.588, 7.021, 24.176], [4.085, 0.394, 25.645], [2.33, 2.882, 23.892], [9.337, 0.361, 23.686], [2.325, 5.61, 23.694], [4.099, 1.45, 22.092], [5.874, 1.529, 20.108], [4.104, 4.308, 21.471], [5.874, 9.279, 19.744], [0.583, 5.643, 25.654], [2.34, 9.603, 25.277], [9.301, 4.049, 19.748], [9.331, 2.888, 23.884], [6.067, 0.358, 18.028], [4.696, 6.408, 13.894], [5.76, 6.748, 20.273], [9.241, 9.21, 19.99], [2.2, 6.821, 20.01], [5.132, 4.866, 14.693], [7.423, 6.973, 18.386], [2.848, 3.184, 14.157], [9.477, 1.731, 17.169], [6.237, 5.315, 16.511], [8.87, 3.831, 16.537], [4.145, 1.146, 18.002], [7.635, 4.184, 21.776], [9.348, 1.502, 20.126], [9.714, 0.065, 11.462], [8.025, 10.087, 14.876], [0.23, 8.51, 16.302], [8.902, 5.489, 17.837], [6.756, 2.709, 13.467], [8.685, 3.562, 14.334], [5.24, 9.386, 12.336], [0.845, 8.936, 18.21], [4.097, 7.126, 18.291], [2.089, 0.428, 18.183], [9.025, 10.012, 16.74], [2.881, 10.309, 13.06], [4.114, 4.388, 18.053], [1.812, 8.006, 12.303], [1.265, 1.532, 14.3], [4.073, 2.943, 19.689], [2.368, 5.644, 17.906], [4.179, 9.436, 21.776], [7.511, 5.439, 14.174]]}, "structure_after_r2SCAN": {"cell_angstrom": [10.5, 10.5, 31.0], "elements": "Si O Si O O O O O O Si O O Si O O O Si O O O Si O O O Si O O O O O Si O Si Si Si Si Si Si O O O O O Si Si O O O Si O O Si O Si Si O O Si O Si O O O O Si O O O O O Si O O O O Hf O O O O Hf O O Hf O Hf Hf O O O O O Hf O Hf O Hf O Hf Hf Hf O Hf O Hf O Hf O Hf O O Hf O O Hf O Hf O O O O O O Hf Hf Hf Hf O O O O Hf O O O O O O O O O Hf O O Ce O O O O Ce O O Gd O O O O O Gd Ce Ce Ce O Gd O O O Gd O O O O Ce Gd Gd O O", "tags": "110101100111101110000000111110101111000111001001001010011001101110010001122221121222121211112112111212122211222112112211121112211222222211112212111111111111111111111111111111111", "positions_angstrom": [[0.284, 5.487, 12.168], [1.59, 5.241, 13.078], [9.562, 9.841, 6.578], [3.593, 10.136, 10.415], [8.583, 8.67, 5.97], [0.578, 3.549, 14.702], [1.995, 8.472, 14.909], [3.155, 3.699, 8.133], [9.185, 4.072, 5.873], [6.011, 2.577, 12.055], [5.531, 3.701, 9.391], [0.689, 1.725, 12.098], [6.422, 7.683, 9.526], [2.905, 9.26, 7.866], [4.96, 8.261, 9.174], [6.991, 2.264, 10.753], [3.491, 8.909, 9.319], [1.441, 1.63, 7.569], [7.373, 2.01, 6.053], [2.531, 6.176, 7.583], [7.741, 3.559, 6.504], [5.068, 5.57, 7.863], [2.299, 7.861, 5.642], [6.284, 1.317, 8.324], [0.16, 2.729, 10.909], [1.367, 3.112, 9.9], [0.122, 8.858, 10.458], [5.4, 4.135, 11.865], [9.562, 1.843, 10.182], [8.574, 0.166, 7.595], [6.837, 9.014, 12.126], [7.752, 3.458, 8.16], [5.279, 4.922, 10.435], [6.725, 2.652, 9.175], [8.344, 6.806, 13.875], [1.802, 9.033, 13.425], [7.122, 0.737, 7.068], [2.515, 6.272, 5.965], [0.587, 4.054, 7.588], [4.8, 1.446, 12.022], [10.082, 4.036, 11.781], [3.78, 5.428, 10.027], [2.121, 0.061, 5.665], [1.067, 1.28, 6.0], [1.206, 7.75, 10.787], [4.037, 5.784, 5.488], [10.129, 0.573, 5.665], [2.489, 7.781, 9.837], [3.575, 5.255, 8.417], [0.416, 9.106, 7.09], [9.653, 6.302, 13.01], [7.108, 8.424, 6.669], [0.605, 6.237, 10.788], [5.492, 5.781, 6.302], [1.964, 9.177, 6.54], [7.177, 8.617, 10.615], [7.777, 10.283, 12.491], [1.657, 3.068, 8.305], [7.347, 8.009, 8.228], [1.985, 4.38, 14.425], [6.309, 6.195, 10.221], [6.373, 9.893, 6.509], [1.166, 0.509, 16.068], [2.649, 5.217, 15.61], [4.154, 10.459, 11.919], [0.985, 2.749, 5.291], [1.237, 5.369, 5.417], [8.889, 7.722, 15.11], [6.233, 7.219, 6.036], [6.572, 4.59, 5.976], [0.334, 4.105, 5.988], [7.336, 7.853, 13.126], [9.599, 6.823, 19.908], [2.484, 8.249, 23.762], [0.721, 3.316, 25.578], [4.233, 7.135, 24.049], [5.978, 5.729, 23.564], [7.657, 9.6, 21.656], [4.044, 6.93, 21.91], [7.737, 0.509, 25.514], [7.789, 2.826, 20.153], [4.229, 3.32, 25.576], [0.727, 0.507, 25.52], [4.226, 1.884, 24.051], [0.725, 1.647, 21.908], [0.733, 7.133, 24.056], [9.517, 5.484, 21.449], [7.724, 3.318, 25.574], [7.66, 2.057, 18.098], [6.386, 4.386, 19.581], [2.636, 9.505, 19.868], [9.32, 1.462, 14.709], [9.475, 4.468, 25.151], [0.763, 9.656, 21.6], [6.049, 5.379, 21.518], [2.471, 0.472, 23.566], [9.457, 0.227, 21.47], [6.337, 10.528, 15.805], [5.712, 5.922, 18.264], [2.474, 4.467, 25.151], [2.595, 0.308, 21.523], [5.976, 3.0, 23.756], [0.692, 8.262, 20.181], [4.225, 5.759, 25.517], [0.722, 1.882, 24.049], [4.239, 8.568, 25.578], [7.778, 8.091, 20.206], [2.432, 1.65, 20.026], [5.978, 4.469, 25.145], [7.732, 8.568, 25.575], [5.983, 8.252, 23.754], [4.158, 8.108, 20.22], [2.172, 4.33, 19.649], [9.476, 5.728, 23.57], [2.425, 5.513, 21.429], [0.885, 2.294, 18.168], [9.486, 9.72, 25.147], [9.486, 8.25, 23.762], [7.748, 1.634, 21.892], [0.708, 6.908, 21.903], [7.808, 6.858, 21.863], [0.737, 8.565, 25.583], [0.368, 9.855, 13.414], [5.955, 0.259, 21.499], [0.72, 2.868, 20.162], [7.728, 1.884, 24.045], [5.985, 9.717, 25.146], [0.675, 4.348, 21.651], [0.263, 6.457, 17.111], [5.98, 0.476, 23.564], [7.724, 5.761, 25.523], [7.732, 7.135, 24.05], [4.229, 0.509, 25.519], [2.474, 2.996, 23.766], [9.481, 0.475, 23.559], [2.469, 5.724, 23.568], [4.246, 1.577, 21.949], [6.05, 1.635, 19.987], [4.26, 4.468, 21.358], [6.017, 9.404, 19.651], [0.727, 5.757, 25.528], [2.484, 9.718, 25.151], [9.424, 4.161, 19.605], [9.475, 3.002, 23.757], [6.233, 0.471, 17.944], [4.797, 6.358, 13.899], [5.893, 6.882, 20.196], [9.395, 9.327, 19.916], [2.342, 6.931, 19.935], [5.273, 4.875, 14.799], [7.558, 7.123, 18.319], [2.971, 3.105, 14.1], [9.626, 1.826, 17.054], [6.549, 5.421, 16.562], [8.988, 3.896, 16.331], [4.288, 1.223, 17.906], [7.795, 4.294, 21.665], [9.491, 1.616, 19.996], [9.726, 0.021, 11.382], [8.054, 10.141, 14.827], [0.268, 8.554, 16.261], [8.902, 5.54, 17.661], [6.795, 2.679, 13.451], [8.812, 3.566, 14.12], [5.276, 9.352, 12.321], [0.984, 8.916, 18.138], [4.227, 7.273, 18.204], [2.235, 0.481, 18.093], [9.014, 10.085, 16.7], [2.921, 10.258, 13.019], [4.285, 4.554, 17.92], [1.843, 7.934, 12.282], [1.374, 1.478, 14.214], [4.208, 3.051, 19.603], [2.47, 5.776, 17.836], [4.328, 9.567, 21.664], [7.57, 5.435, 14.146]]}, "run_times": ["melt and quench of 2 cells with the learned potential PET-MAD, 64 runs (177 atoms): 2,506 to 5,642 s each on 4 vCPUs (AMD EPYC, Intel Xeon).", "r²SCAN relaxation in VASP, 128 runs (177 atoms): 2,319 to 20,330 s each on 16 vCPUs (AMD EPYC, Intel Xeon).", "HSE06 single point in VASP, 4 runs (177 atoms): 1,984 to 5,320 s each on 16 vCPUs (AMD EPYC)."]}